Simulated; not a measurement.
{"material": "amorphous W₆₄N₃₆", "nominal_atomic_percent": {"N": 36.0, "W": 64.0}, "how_its_cells_were_made": "The learned potential PET-MAD-S 1.6 cooled 6 melts of about 100 atoms (starting temperature 4200 to 4500 K) at 92 to 98 K/ps, with its pressure corrected to DFT's, to 45% of their starting temperature, and then to 300 K in a few ps. VASP, in r²SCAN at one k-point, without spin, then relaxed each glass's atoms and volume at 0 K. Springs keep nitrogen atoms from pairing while a cell is hot, so a real melt might lose that nitrogen as gas. So fast a quench leaves more disorder than a real glass has, and the composition may really crystallise or unmix.", "cell": "Number 5 of 6. One cell's values scatter about the glass's.", "atoms_in_the_cell": {"N": 36, "W": 64}, "structure": {"method": "A learned potential's quench, relaxed in r²SCAN by VASP.", "cubic_cell_side_angstrom": 10.966, "positions_angstrom": {"N": [[6.09, 5.23, 8.82], [5.12, 5.13, 3.37], [2.27, 4.72, 9.46], [6.72, 3.49, 6.43], [2.74, 7.12, 8.89], [7.96, 7.2, 10.4], [0.9, 4.83, 7.13], [3.11, 1.39, 5.5], [2.0, 0.17, 7.73], [1.51, 10.6, 4.9], [8.41, 5.5, 3.98], [7.27, 10.18, 2.2], [4.83, 6.25, 0.97], [7.08, 4.87, 1.15], [10.02, 5.25, 0.18], [8.78, 6.07, 6.91], [1.49, 10.0, 1.99], [9.2, 3.26, 1.79], [9.61, 3.33, 4.49], [9.13, 7.15, 1.87], [10.51, 6.83, 8.72], [0.73, 7.14, 2.61], [10.7, 7.51, 5.16], [1.45, 4.4, 4.22], [8.66, 3.74, 8.49], [2.8, 1.04, 2.68], [5.64, 7.96, 4.08], [2.43, 9.78, 10.13], [5.27, 1.0, 7.09], [0.95, 8.63, 7.56], [6.63, 1.63, 10.47], [9.57, 10.28, 1.1], [2.5, 6.67, 5.86], [3.92, 8.95, 7.57], [3.4, 2.38, 8.79], [6.53, 2.74, 2.95]], "W": [[6.5, 0.63, 8.73], [4.13, 4.37, 1.61], [4.93, 0.52, 5.07], [9.49, 8.36, 9.68], [8.12, 8.68, 0.99], [2.7, 2.71, 4.04], [7.2, 1.56, 6.29], [1.1, 1.22, 6.14], [9.79, 1.4, 1.38], [3.33, 10.64, 1.04], [3.08, 6.28, 10.75], [0.01, 10.43, 8.16], [7.23, 2.73, 1.07], [4.38, 9.91, 9.53], [6.24, 10.84, 0.57], [4.27, 7.07, 2.78], [5.68, 9.81, 6.99], [4.75, 7.28, 8.52], [9.24, 10.22, 3.12], [7.1, 0.87, 3.43], [2.73, 5.64, 7.52], [6.89, 8.8, 9.4], [1.57, 3.22, 8.22], [2.27, 9.62, 6.5], [9.26, 3.61, 10.42], [5.38, 9.63, 2.91], [10.95, 3.32, 2.98], [0.74, 0.72, 3.32], [10.94, 6.83, 0.81], [8.37, 4.38, 5.67], [9.39, 1.38, 4.92], [9.22, 7.56, 3.85], [8.89, 10.91, 10.11], [3.47, 5.16, 4.71], [10.7, 9.66, 5.14], [3.9, 2.67, 6.79], [1.88, 5.28, 2.36], [8.48, 10.05, 7.42], [0.49, 10.2, 0.2], [4.57, 1.98, 10.61], [6.58, 6.18, 4.42], [4.32, 7.8, 5.69], [1.62, 7.52, 4.29], [2.22, 8.12, 1.52], [9.98, 7.81, 6.99], [8.71, 5.22, 1.94], [4.99, 8.3, 0.51], [1.85, 2.21, 1.14], [4.31, 4.23, 9.29], [6.85, 3.24, 9.15], [2.85, 9.74, 3.61], [0.06, 1.83, 10.05], [5.65, 3.44, 4.59], [0.98, 4.37, 10.9], [2.35, 0.8, 9.61], [4.7, 1.74, 2.28], [0.27, 3.59, 5.68], [5.4, 5.07, 6.81], [7.37, 8.92, 5.0], [1.13, 8.1, 9.64], [7.16, 7.23, 6.92], [9.51, 1.96, 7.81], [10.08, 5.01, 7.96], [6.37, 6.12, 10.6]]}}, "density": {"method": "The volume that VASP's r²SCAN gave after the learned potential's quench.", "known_error": "Against 31 measured amorphous metals it was 3% high on average, and its root-mean-square error in a change was 9%.", "g_per_cm3": 15.5}, "resistivity": {"method": "Calculated by the Kubo–Greenwood formula, in r²SCAN without spin, by our plane-wave PAW DFT code, at 500 eV on a shifted 3×3×3 mesh. The formula's delta function is broadened to a half-width of 0.1 eV at 1/e of its height. The conductivity is averaged over the axes. The structure is VASP's relaxed one, with no thermal motion, so the temperature enters only by the Fermi function. Spin–orbit coupling, localisation beyond the cell, and a real sample's impurities, voids and surfaces are left out.", "known_error": "It narrowly missed our bar on 93 measured amorphous metals with under 40% of Mn, Fe and Co. It was about 10% low on average, and the root-mean-square error of the logarithm was 26% (32% among films), against 53% for one constant. By a split made afterwards, the 71 that are based on transition metals give 21% against 28%, with 83% of clearly different pairs in the right order, where our bar is 85%. All ten that measure over 300 µΩ cm came out at 0.4 to 0.7 of that. Only one of the 93 held nitrogen, and none was a boride or phosphide of an early transition metal.", "cautions": ["Some of these results are doubtful; see the notes after them."], "at_300_k_microohm_cm": 259.0, "at_other_broadenings_microohm_cm": {"0.05 eV": 288.0, "0.2 eV": 223.0, "0.4 eV": 198.0}, "notes_on_the_results": {"cautions": ["In this cell, the program found no broadening at which the conductivity is level at 300 K.", "The ten checked alloys that were calculated at over 200 µΩ cm came out at 0.5 to 1.4 of their measured values, and mostly too low."]}}, "density_of_states": {"method": "Our sums over the same levels, in r²SCAN without spin, by our plane-wave PAW DFT code, each broadened by exp(−x²/s²) with s = 0.15 eV, and counting both spins.", "known_error": "It wasn't checked against measurements. A measured Sommerfeld coefficient is larger than the bare one, by the electrons' coupling to vibrations and spins.", "at_the_fermi_level_per_ev_and_atom": 0.41}, "run_times": ["r²SCAN ground state and Kubo–Greenwood sums in our DFT code (100 atoms): 136 s on 16 vCPUs (AMD EPYC)."]}